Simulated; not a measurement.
{"formula": "Ca2PdSb2", "space_group": "C2/m", "property": "orbital make-up of the electronic states", "method": {"name": "r²SCAN+rVV10, with Löwdin's projections of the states", "program": "our DFT code", "known_error": "In our tests on 61 crystals, our DFT code and VASP agreed within 0.05 eV on a centre and 1 point on a share nine times in ten, but another choice of orbitals often changes a share by 10 to 60% of itself, and typically moves a centre by 0.1 eV, or by 0.3 for an early metal's d and 0.7 for a metal's p."}, "notes": ["Our DFT code projects the states on free atoms' orbitals, made orthogonal by Löwdin's method, and our own script averages over energy, so counts and shares are approximate.", "A shell's centre is the mean energy of the middle 80% of its filled states, over all its element's atoms, and its marks are the means around their 10% and 90% points. Its count includes its share of the bonds, so a formally empty shell has one too.", "Energies are from the Fermi level, and states are counted down to −12 eV, or −17 for Sb 5s and Sb 5p. A shell may have gaps between its marks, so its centre is a mean and needn't be a level. Weight in a distant band can pull a mark far out, and the centre too.", "Densities of states are of both spins, and are converged to about 5%, except beside narrow peaks and in dips. Those at the Fermi level are averaged over about 0.1 eV, so beside a steep edge they take in its tail.", "The rest of the states lies in shells that aren't named, such as most elements' outer s, or in no orbital, as between the atoms. Most metals' empty p shells aren't projected on, so their neighbours' counts and shares take in part of that weight.", "The empty d shell of Ca is projected on for the shares, and not for the counts.", "The d shell of Ca is wide enough to take in part of the neighbours' states, so its weight at the Fermi level can be too high.", "These states are calculated without spin–orbit coupling, which would split Sb 5p."], "structure": {"cell": {"a": 11.148, "b": 4.583, "c": 11.316, "beta": 118.38}, "sites": [["Ca", "4i", 0.0056, 0, 0.3366], ["Ca", "4i", 0.1756, 0, 0.1125], ["Pd", "4i", 0.2849, 0, 0.6483], ["Sb", "4i", 0.3489, 0, 0.4342], ["Sb", "4i", 0.4695, 0, 0.1287]], "relaxed_in": "r²SCAN+rVV10", "starting_structure": "a calculated one from the Alexandria database"}, "values": {"filled_shells": {"Pd 4d": {"electrons_per_atom": 9.5, "centre_eV": -3.29, "lower_mark_eV": -4.6, "upper_mark_eV": -1.7}, "Sb 5s": {"electrons_per_atom": 1.7, "centre_eV": -9.68, "lower_mark_eV": -11.0, "upper_mark_eV": -5.8}, "Sb 5p": {"electrons_per_atom": 4.2, "centre_eV": -2.88, "lower_mark_eV": -5.0, "upper_mark_eV": -0.7}}, "states_at_the_fermi_level_per_eV_per_atom": 0.5, "mean_states_per_eV_per_atom_in_ranges_from_the_fermi_level": {"−1.5 to 0 eV": 0.42, "−0.3 to 0 eV": 0.38, "0 to 0.3 eV": 0.39, "0 to 1.5 eV": 0.38}, "shares_at_the_fermi_level_percent": {"Sb 5p": 52, "Ca 3d": 27, "Pd 4d": 11, "Sb 5s": 3, "the rest": 7}, "states_at_the_fermi_level_per_eV_per_atom_of_its_element": {"Ca 3d": 0.34, "Pd 4d": 0.27, "Sb 5s": 0.04, "Sb 5p": 0.65}}, "ground_state": {"method": "r²SCAN+rVV10", "program": "our DFT code", "energy_above_hull_meV_per_atom": 54, "magnetic_order": "none"}, "notes_on_the_results": {"notes": ["Within 1.5 eV of the Fermi level the density of states, per eV and atom and averaged over about 0.1 eV, is highest (0.60) at the lower end of that range. Within 1.5 eV of the Fermi level it is lowest (0.29) at −0.25 eV."]}, "run_times": {"this_property": ["Our DFT code, r²SCAN+rVV10 single point with density of states, 2 runs (10 atoms, 9×9×9 k-mesh, 16×16×16 k-mesh for the density of states): 1.8 to 2.4 min each on 16 vCPUs (AMD EPYC).", "Of these, the runs added for the analysis of the shells (methods run: r²SCAN+rVV10) used 29 vCPU-minutes.", "Of these, the runs added for the analysis of the Fermi level (methods run: r²SCAN+rVV10) used 38 vCPU-minutes.", "A calculation may also rest on runs that weren't added for it."]}}